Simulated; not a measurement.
{"formula": "CsCaInO3", "space_group": "Cmcm", "property": "refractive index and optical absorption", "method": {"name": "r²SCAN by independent particles, moved to HSE06's gap, without excitons, local fields, phonons or spin–orbit coupling", "program": "dft", "known_error": "In our tests on 54 crystals with direct gaps over 1.2 eV, it missed the refractive index measured below the gap by 3% on average, while Abbe numbers were about a quarter too high, and absorption near the edge was often only half the measured."}, "notes": ["The onsets share the error of HSE06's gap. In our tests on 31 oxides and halides of Zn, Cd, Ga, In, Ge, Sn or Sb, HSE06's gap was nearly always narrower than the measured one, by 0.55 eV on average.", "The remaining notes are on the crystal's structure and ground state.", "The gap in r²SCAN is typically 20 to 30% too narrow, by our tests."], "values": {"refractive_index_at_long_wavelengths": 1.86, "electronic_permittivity": 3.45, "refractive_index_at_589_nm": 1.89, "refractive_index_at_589_nm_by_polarisation": {"along a": 1.88, "along b": 1.9, "along c": 1.89}, "birefringence_at_long_wavelengths": 0.018, "birefringence_at_589_nm": 0.018, "abbe_number": 33, "onset_of_direct_absorption_at_1_per_μm_eV": 4.06, "onset_above_band_gap_eV": 0.39, "onset_of_direct_absorption_at_10_per_μm_eV": 5.02, "direct_absorption_at_589_nm_per_μm": 0, "efficiency_of_an_ideal_solar_cell_0.5_μm_thick_by_direct_absorption_percent": 0.0}, "structure": {"cell": {"a": 6.051, "b": 11.569, "c": 6.027}, "sites": [["Cs", "4c", 0, 0.2468, 0.25], ["Ca", "4c", 0, 0.9266, 0.25], ["In", "4c", 0, 0.5606, 0.25], ["O", "4c", 0, 0.737, 0.25], ["O", "8e", 0.2635, 0, 0]], "relaxed_in": "r²SCAN", "starting_structure": "a calculated one from the Alexandria database"}, "ground_state": {"method": "r²SCAN", "program": "dft", "energy_above_hull_meV_per_atom": 2, "magnetic_order": "none"}, "notes_on_the_results": {"notes": ["Every transition is moved up by 0.93 eV, which makes the least direct gap 3.68 eV, as in HSE06. That is also its band gap, to within 0.02 eV.", "The transition across r²SCAN's least direct gap, at Γ, is forbidden or nearly so: its Kane energy 2|p|²/m is under 0.01 eV. The first transition at that point whose mean Kane energy is 1 eV or more lies 0.93 eV higher.", "Direct absorption that is under 1 per μm, but can still matter in a thick piece, begins at the least direct gap of 3.68 eV.", "Some polarisation reaches 1 per μm at 3.96 eV, and at 4.73 eV all of them do, a spread of 0.76 eV. By axis, it is first reached at 4.01 eV along a, 4.73 eV along b and 3.96 eV along c.", "Up to 11 eV, the mean ε₂, smoothed by 0.1 eV, has a peak of 4.0 at 8.3 eV."]}, "run_times": {"this_property": ["HSE06 single point with band energies (12 atoms, 48 k-points, bands at 3 k-points): 20 s on 16 vCPUs (Intel Xeon).", "r²SCAN single point with independent-particle optics (12 atoms, 96 k-points, 48-point k-mesh for the optics, 103 bands, k·p interpolation between the k-points): 39 s on 4 vCPUs (AMD EPYC).", "r²SCAN single point with independent-particle optics (12 atoms, 96 k-points, 1 k-point for the optics, 32 empty bands): 23 s on 4 vCPUs (Intel Xeon).", "Together these used 9.5 vCPU-minutes."]}}